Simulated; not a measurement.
{"series": "X• + H₂O → X–OH + H (X is the site's own atom), at the dangling bond that H168 leaves in a stack of Si₃N₄ on the polar faces of Al₀.₂₅Ga₀.₇₅N, and in stacks of the same bonding, by the channel's share of Al", "what_changes": "the channel's share of Al", "about": "These values are gathered from the members' own records, and the series may have further members that aren't given here. A pair of members is compared in the methods that have both. The methods disagree on it if two put it in opposite orders, each by more than any stated margin, and it's otherwise too close to tell if one is within that margin. Signs are counted likewise. A percentage is null where the mean size is within the margin. Agreement between methods doesn't show that they're right.", "quantities": [{"quantity": "the barrier from the start, in eV", "methods_and_checks": ["Plane-wave PAW DFT, with waves that fade out about a cutoff of 510 eV and end at 561, the one k-point (¼, ¼, ¼) and 0.01 eV of Gaussian smearing. A learned potential proposed each route, and r²SCAN and HSE06 each relaxed its ends and its elastic band, unless a member's note says otherwise. The other hybrids are single points on HSE06's path, and the other functionals on r²SCAN's. Each member has its own lowest route, so the partner atoms can differ, as well as what the series changes. A route has a start and an end. Each is this route's own local minimum, with the reactants or the products side by side, and their lowest form can lie well under it. A site alone was relaxed once from the clean stack's structure, with no search for lower forms. Against 10 measured activation energies of H₂'s reaction with dangling bonds and of the H's loss, with zero-point terms, HSE06 was 0.35 eV off on average (16% of their size). That missed our marks, but beat predicting no change between like cases. The others' mean misses were: HISS 0.36 eV (17%), r²SCAN 0.39 eV (18%). At the Si and Ge of a channel, its barriers counted from H₂ in the gas were on average 0.33 eV too low (21%), and its energies to free an H atom 0.48 eV too high (18%). Some of the measured barriers count from H₂ dissolved in the oxide, which could move that first error by 0.1 eV (6%) either way. Those are all in Si, SiGe, SiC or SiO₂, and no other material's, passivant's or step's energy was checked."], "members": [{"member": "0%: a dangling bond on Si, backed by three N, with GaN", "note": "In HSE06 and r²SCAN the H that is given off ends bonded to N271, and not as a free atom.", "HSE06": 0.31, "HISS": 0.55, "LC-ωPBE": 0.63, "r²SCAN": 0.17, "r²SCAN+rVV10": 0.16, "RPBE": 0.0}, {"member": "25%: a dangling bond on Si, backed by three N, with Al₀.₂₅Ga₀.₇₅N", "note": "In HSE06 and r²SCAN the H that is given off ends bonded to Si167, and not as a free atom.", "HSE06": 1.21, "HISS": 1.32, "LC-ωPBE": 1.3, "r²SCAN": 1.1, "r²SCAN+rVV10": 1.11, "RPBE": 1.08}], "agreement": {"margin": 0.05, "all methods": {"on_each_member's_sign": {"agree": 1, "disagree": 0, "too_close_to_tell": 1}, "on_each_pair's_order": {"agree": 1, "disagree": 0}}, "HISS against HSE06": {"on_each_member's_sign": {"agree": 2, "disagree": 0}, "on_each_pair's_order": {"agree": 1, "disagree": 0}, "mean_difference": 0.175, "mean_absolute_difference_as_percent_of_the_mean_size": 23.0, "mean_absolute_difference_in_changes_between_members_as_percent_of_their_mean_size": 14.4}, "LC-ωPBE against HSE06": {"on_each_member's_sign": {"agree": 2, "disagree": 0}, "on_each_pair's_order": {"agree": 1, "disagree": 0}, "mean_difference": 0.205, "mean_absolute_difference_as_percent_of_the_mean_size": 27.0, "mean_absolute_difference_in_changes_between_members_as_percent_of_their_mean_size": 25.6}, "r²SCAN against HSE06": {"on_each_member's_sign": {"agree": 2, "disagree": 0}, "on_each_pair's_order": {"agree": 1, "disagree": 0}, "mean_difference": -0.125, "mean_absolute_difference_as_percent_of_the_mean_size": 16.4, "mean_absolute_difference_in_changes_between_members_as_percent_of_their_mean_size": 3.3}, "r²SCAN+rVV10 against HSE06": {"on_each_member's_sign": {"agree": 2, "disagree": 0}, "on_each_pair's_order": {"agree": 1, "disagree": 0}, "mean_difference": -0.125, "mean_absolute_difference_as_percent_of_the_mean_size": 16.4, "mean_absolute_difference_in_changes_between_members_as_percent_of_their_mean_size": 5.6}, "RPBE against HSE06": {"on_each_member's_sign": {"agree": 1, "disagree": 0, "too_close_to_tell": 1}, "on_each_pair's_order": {"agree": 1, "disagree": 0}, "mean_difference": -0.22, "mean_absolute_difference_as_percent_of_the_mean_size": 28.9, "mean_absolute_difference_in_changes_between_members_as_percent_of_their_mean_size": 20.0}}}, {"quantity": "the top's height over the separated reactants, with the site neutral, any molecule in the gas and any carrier at the band edge of the material that each member names, in eV", "methods_and_checks": ["Plane-wave PAW DFT, with waves that fade out about a cutoff of 510 eV and end at 561, the one k-point (¼, ¼, ¼) and 0.01 eV of Gaussian smearing. A learned potential proposed each route, and r²SCAN and HSE06 each relaxed its ends and its elastic band, unless a member's note says otherwise. The other hybrids are single points on HSE06's path, and the other functionals on r²SCAN's. Each member has its own lowest route, so the partner atoms can differ, as well as what the series changes. A route has a start and an end. Each is this route's own local minimum, with the reactants or the products side by side, and their lowest form can lie well under it. A site alone was relaxed once from the clean stack's structure, with no search for lower forms. Against 10 measured activation energies of H₂'s reaction with dangling bonds and of the H's loss, with zero-point terms, HSE06 was 0.35 eV off on average (16% of their size). That missed our marks, but beat predicting no change between like cases. The others' mean misses were: HISS 0.36 eV (17%), r²SCAN 0.39 eV (18%). At the Si and Ge of a channel, its barriers counted from H₂ in the gas were on average 0.33 eV too low (21%), and its energies to free an H atom 0.48 eV too high (18%). Some of the measured barriers count from H₂ dissolved in the oxide, which could move that first error by 0.1 eV (6%) either way. Those are all in Si, SiGe, SiC or SiO₂, and no other material's, passivant's or step's energy was checked."], "members": [{"member": "0%: a dangling bond on Si, backed by three N, with GaN", "note": "In HSE06 and r²SCAN the H that is given off ends bonded to N271, and not as a free atom.", "HSE06": 1.02, "HISS": 1.15, "LC-ωPBE": 1.27, "r²SCAN": 0.68, "r²SCAN+rVV10": 0.42, "RPBE": 1.36}, {"member": "25%: a dangling bond on Si, backed by three N, with Al₀.₂₅Ga₀.₇₅N", "note": "In HSE06 and r²SCAN the H that is given off ends bonded to Si167, and not as a free atom.", "HSE06": 1.22, "HISS": 1.23, "LC-ωPBE": 1.24, "r²SCAN": 0.87, "r²SCAN+rVV10": 0.62, "RPBE": 1.62}], "agreement": {"margin": 0.05, "all methods": {"on_each_member's_sign": {"agree": 2, "disagree": 0}, "on_each_pair's_order": {"agree": 0, "disagree": 0, "too_close_to_tell": 1}}, "HISS against HSE06": {"on_each_member's_sign": {"agree": 2, "disagree": 0}, "on_each_pair's_order": {"agree": 1, "disagree": 0}, "mean_difference": 0.07, "mean_absolute_difference_as_percent_of_the_mean_size": 6.2, "mean_absolute_difference_in_changes_between_members_as_percent_of_their_mean_size": 60.0}, "LC-ωPBE against HSE06": {"on_each_member's_sign": {"agree": 2, "disagree": 0}, "on_each_pair's_order": {"agree": 0, "disagree": 0, "too_close_to_tell": 1}, "mean_difference": 0.135, "mean_absolute_difference_as_percent_of_the_mean_size": 12.1, "mean_absolute_difference_in_changes_between_members_as_percent_of_their_mean_size": 115.0}, "r²SCAN against HSE06": {"on_each_member's_sign": {"agree": 2, "disagree": 0}, "on_each_pair's_order": {"agree": 1, "disagree": 0}, "mean_difference": -0.345, "mean_absolute_difference_as_percent_of_the_mean_size": 30.8, "mean_absolute_difference_in_changes_between_members_as_percent_of_their_mean_size": 5.0}, "r²SCAN+rVV10 against HSE06": {"on_each_member's_sign": {"agree": 2, "disagree": 0}, "on_each_pair's_order": {"agree": 1, "disagree": 0}, "mean_difference": -0.6, "mean_absolute_difference_as_percent_of_the_mean_size": 53.6, "mean_absolute_difference_in_changes_between_members_as_percent_of_their_mean_size": 0.0}, "RPBE against HSE06": {"on_each_member's_sign": {"agree": 2, "disagree": 0}, "on_each_pair's_order": {"agree": 1, "disagree": 0}, "mean_difference": 0.37, "mean_absolute_difference_as_percent_of_the_mean_size": 33.0, "mean_absolute_difference_in_changes_between_members_as_percent_of_their_mean_size": 30.0}}}]}